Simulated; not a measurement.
{"formula": "K2P3", "space_group": "Fmmm", "property": "infrared spectrum", "method": {"name": "r²SCAN+rVV10, from the harmonic vibrations at Γ and the Born charges, with the response to a field in r²SCAN", "program": "dft", "known_error": "In our tests of r²SCAN on 200 measured infrared and Raman lines of 41 crystals, half of the frequencies were within 1.6% and nine in ten within 7%, soft ones worst, but no intensity was compared with a measurement."}, "notes": ["By symmetry, the optical modes are 4Ag + 3B1g + 4B2g + 4B3g, seen in Raman spectra alone; 4B1u + 3B2u + 4B3u, seen in infrared spectra alone; and Au, seen in neither.", "Only a few kinds of bond are examined in naming a mode's motion, so it may also stretch others.", "The lines are at their harmonic, transverse frequencies. Stability away from Γ wasn't calculated. Intensities are areas, averaged over directions and for a mole of the formula as it's written. A relative one has the largest as 100, and is null where symmetry forbids the line. Brackets give the direction of the field that is absorbed. Only the main shares of the kinetic energy are given."], "caution": "The crystal's structure or ground state is in some doubt; see the notes after the results.", "values": {"infrared_active_lines": 11, "strongest_line_cm-1": 131, "its_intensity_km_per_mol": 115, "total_intensity_km_per_mol": 511, "highest_polar_longitudinal_frequency_cm-1": 505, "lines": [{"frequency_cm-1": 58, "symmetry": "B3g", "relative_intensity": null, "raman_active": true, "kinetic_energy": "P 93%", "motion": "bends P₆ groups"}, {"frequency_cm-1": 74, "symmetry": "B2g", "relative_intensity": null, "raman_active": true, "kinetic_energy": "P 98%", "motion": "turns P₆ groups"}, {"frequency_cm-1": 86, "symmetry": "B3u (∥ a)", "relative_intensity": 22, "raman_active": false, "kinetic_energy": "K 88%"}, {"frequency_cm-1": 86, "symmetry": "B3g", "relative_intensity": null, "raman_active": true, "kinetic_energy": "K 95%"}, {"frequency_cm-1": 88, "symmetry": "B1g", "relative_intensity": null, "raman_active": true, "kinetic_energy": "P 52%, K 48%"}, {"frequency_cm-1": 98, "symmetry": "B3g", "relative_intensity": null, "raman_active": true, "kinetic_energy": "K 52%, P 48%"}, {"frequency_cm-1": 105, "symmetry": "B2g", "relative_intensity": null, "raman_active": true, "kinetic_energy": "K 91%"}, {"frequency_cm-1": 108, "symmetry": "B2u (∥ b)", "relative_intensity": 6, "raman_active": false, "kinetic_energy": "K 89%"}, {"frequency_cm-1": 109, "symmetry": "B1g", "relative_intensity": null, "raman_active": true, "kinetic_energy": "K 99%"}, {"frequency_cm-1": 118, "symmetry": "B1u (∥ c)", "relative_intensity": 14, "raman_active": false, "kinetic_energy": "K 75%, P 25%"}, {"frequency_cm-1": 131, "symmetry": "B1u (∥ c)", "relative_intensity": 100, "raman_active": false, "kinetic_energy": "K 78%, P 22%"}, {"frequency_cm-1": 140, "symmetry": "Ag", "relative_intensity": null, "raman_active": true, "kinetic_energy": "K 94%"}, {"frequency_cm-1": 142, "symmetry": "B3g", "relative_intensity": null, "raman_active": true, "kinetic_energy": "P 54%, K 46%"}, {"frequency_cm-1": 143, "symmetry": "B3u (∥ a)", "relative_intensity": 72, "raman_active": false, "kinetic_energy": "K 67%, P 33%"}, {"frequency_cm-1": 166, "symmetry": "B2u (∥ b)", "relative_intensity": 55, "raman_active": false, "kinetic_energy": "P 78%, K 22%", "motion": "bends P₆ groups"}, {"frequency_cm-1": 171, "symmetry": "B1g", "relative_intensity": null, "raman_active": true, "kinetic_energy": "K 53%, P 47%"}, {"frequency_cm-1": 175, "symmetry": "B2u (∥ b)", "relative_intensity": 67, "raman_active": false, "kinetic_energy": "P 57%, K 43%"}, {"frequency_cm-1": 178, "symmetry": "Au", "relative_intensity": null, "raman_active": false, "kinetic_energy": "P 100%", "motion": "bends P₆ groups"}, {"frequency_cm-1": 206, "symmetry": "Ag", "relative_intensity": null, "raman_active": true, "kinetic_energy": "P 95%", "motion": "bends P₆ groups"}, {"frequency_cm-1": 210, "symmetry": "B2g", "relative_intensity": null, "raman_active": true, "kinetic_energy": "P 93%", "motion": "bends P₆ groups"}, {"frequency_cm-1": 356, "symmetry": "Ag", "relative_intensity": null, "raman_active": true, "kinetic_energy": "P 99%", "motion": "stretches P–P symmetrically"}, {"frequency_cm-1": 370, "symmetry": "B1u (∥ c)", "relative_intensity": 0, "raman_active": false, "kinetic_energy": "P 100%", "motion": "bends P₆ groups"}, {"frequency_cm-1": 384, "symmetry": "B3u (∥ a)", "relative_intensity": 69, "raman_active": false, "kinetic_energy": "P 100%", "motion": "stretches P–P"}, {"frequency_cm-1": 390, "symmetry": "B1u (∥ c)", "relative_intensity": 39, "raman_active": false, "kinetic_energy": "P 100%", "motion": "stretches P–P"}, {"frequency_cm-1": 505, "symmetry": "B3u (∥ a)", "relative_intensity": 0, "raman_active": false, "kinetic_energy": "P 100%", "motion": "stretches P–P antisymmetrically"}, {"frequency_cm-1": 515, "symmetry": "B2g", "relative_intensity": null, "raman_active": true, "kinetic_energy": "P 100%", "motion": "stretches P–P"}, {"frequency_cm-1": 519, "symmetry": "Ag", "relative_intensity": null, "raman_active": true, "kinetic_energy": "P 100%", "motion": "stretches P–P"}]}, "structure": {"cell": {"a": 8.528, "b": 9.277, "c": 14.135}, "sites": [["K", "8f", 0.25, 0.25, 0.25], ["K", "8h", 0, 0.2275, 0], ["P", "8i", 0, 0, 0.3466], ["P", "16n", 0.2184, 0, 0.4238]], "relaxed_in": "r²SCAN+rVV10", "starting_structure": "a calculated one from the Materials Project"}, "ground_state": {"method": "r²SCAN+rVV10", "program": "dft", "energy_above_hull_meV_per_atom": 0, "magnetic_order": "none"}, "notes_on_the_results": {"notes": ["The Born charges, as means over directions and each element's atoms, are 1.14 for K and −0.76 for P. A line's dipole needn't follow from the mean Born charges, since their principal values run from 0.39 to 1.74 for K and from −1.61 to 0.20 for P.", "The remaining notes are on the crystal's structure and ground state.", "At its size, the gap in r²SCAN+rVV10 is typically 20 to 40% too narrow, by our tests, and can be under half the real one."]}, "run_times": {"this_property": ["r²SCAN+rVV10 finite-difference Γ-point phonons with their ground state (10 atoms, 75 k-points): 46 s on 16 vCPUs (Intel Xeon).", "r²SCAN DFPT permittivity and Born charges with their ground state (10 atoms, 75 k-points, further k-points of its own for the field's response): 20 s on 16 vCPUs (AMD EPYC).", "Together these used 18 vCPU-minutes."]}}